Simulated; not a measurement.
{"formula": "BaHgMnCl4", "space_group": "P2_1/m", "property": "magnetic ground state among collinear orders", "method": {"name": "r²SCAN+U+rVV10 (U = 1.7 eV on Mn)", "program": "dft", "known_error": "On oxides and halides with a U in our tests, it told rightly whether a magnet has a net moment or is an antiferromagnet in 158 of 184, missed measured ordered moments by 0.3 μB on average, and gave an order to 10 of 11 that really have none. Its competing phases and elements may have used any of our builds. Put on one zero, their energies agreed within 0.13 meV per atom in nine of ten, but about one magnetic run in fifty ended in another state."}, "notes": ["The moments are spins alone, and a site's is that within a sphere whose radius is about 0.4 of its atom's shortest bond.", "A label such as Cl2 counts that element's sites, in the structure's order.", "The values with spin–orbit coupling rest on a further run, with no atom moved and the spins started along c. All the others leave it out.", "In our tests on five chlorides and bromides, the gap in r²SCAN with a U was up to 1.5 eV too narrow."], "caution": "Some of these results are doubtful; see the notes after them.", "values": {"magnetic_order": "antiferromagnetic", "kind_of_order_is_decided_in_this_method": true, "net_moment_μB_per_formula_unit": 0.0, "site_moments_μB": {"Mn": [4.29, -4.29], "Cl2": [0.03, -0.03]}, "with_spin_orbit": {"sizes_of_spin_moments_μB": {"Mn": 4.29}}, "without_it_on_the_same_k_points": {"sizes_of_spin_moments_μB": {"Mn": 4.29}}, "list_of_orders": [{"order": "the ground state's order (spins opposed in half of the Mn–Mn pairs at 5.23 Å, half at 6.64 Å and none at 7.07 Å)", "energy_meV_per_magnetic_atom": -4.1}, {"order": "spins opposed in all of the Mn–Mn pairs at 5.23 Å, none at 6.64 Å and all at 7.07 Å", "energy_meV_per_magnetic_atom": -3.8}, {"order": "spins opposed in all of the Mn–Mn pairs at 5.23 Å, none at 6.64 Å and none at 7.07 Å", "energy_meV_per_magnetic_atom": -3.7}, {"order": "spins opposed in none of the Mn–Mn pairs at 5.23 Å, all at 6.64 Å and none at 7.07 Å", "energy_meV_per_magnetic_atom": -3.7}, {"order": "parallel spins", "energy_meV_per_magnetic_atom": 0}]}, "structure": {"cell": {"a": 7.074, "b": 6.979, "c": 8.851, "beta": 107.87}, "sites": [["Ba", "2e", 0.2079, 0.25, 0.4615], ["Hg", "2e", 0.6432, 0.25, 0.9], ["Mn", "2e", 0.6304, 0.25, 0.2284], ["Cl", "2e", 0.2847, 0.25, 0.139], ["Cl", "2e", 0.6612, 0.25, 0.5222], ["Cl", "4f", 0.1379, 0.0081, 0.7357]], "relaxed_in": "r²SCAN+U+rVV10 (U = 1.7 eV on Mn)", "starting_structure": "a calculated one from the Alexandria database"}, "ground_state": {"method": "r²SCAN+U+rVV10", "program": "dft", "energy_above_hull_meV_per_atom": 145}, "notes_on_the_results": {"notes": ["By their coarse meshes of k-points, the list's energies can be several meV off.", "The crystal's relaxation moved far from the starting structure.", "Spins are opposed in half of the Mn–Mn pairs at 5.23 Å and in half at 6.64 Å. The spins form alternating (011) layers, 5.4 Å apart.", "This is the lowest state found from 15 collinear starts. The list's distances and energies, per Mn, are from rougher runs with fewer k-points, on the structure relaxed from parallel spins. With the two compared states relaxed and with the full k-points, this state lies 4.1 meV per Mn below parallel spins. The list leaves out further states, from −3.6 up."]}}